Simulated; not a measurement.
{"formula": "Sr2GaSnBi", "space_group": "Pmmn", "property": "electric field gradients and quadrupole couplings", "method": {"name": "r²SCAN+rVV10", "program": "dft", "known_error": "In our tests on 74 crystals, 83 quadrupole couplings of various elements lay typically 10% from the measured ones, and within 25% four times in five, though small ones can be far off."}, "notes": ["The gradients are for atoms at rest. Vzz is the tensor's principal value of largest size. A coupling is the size of eQVzz/h, for the isotope's tabulated quadrupole moment Q (Stone, IAEA, INDC(NDS)-0833, 2021, and for Bi arXiv:2503.19488). The gradients are calculated with harder PAW data than usual, which can change the gradients at elements other than Bi by about a tenth.", "Spin–orbit coupling is left out, which can move the gradients at and beside Sn and Bi. In our tests it moved some heavy elements' by next to nothing, and Bi's in Bi₂Se₃ by over half."], "caution": "Some of these results are doubtful; see the notes after them.", "values": {"sites": {"Sr": {"Vzz_1e21_V_per_m2": 1.49, "asymmetry": 0.66, "isotope": "87Sr", "quadrupole_coupling_size_MHz": 11.0, "highest_NQR_line_MHz": 1.77}, "Ga": {"Vzz_1e21_V_per_m2": 10.6, "asymmetry": 0.35, "isotope": "69Ga", "quadrupole_coupling_size_MHz": 43.7, "highest_NQR_line_MHz": 22.3}, "Sn": {"Vzz_1e21_V_per_m2": 9.04, "asymmetry": 0.24}, "Bi": {"Vzz_1e21_V_per_m2": 54.9, "asymmetry": 0.43, "Vzz_axis": "along c (towards a neighbouring Ga)", "isotope": "209Bi", "quadrupole_coupling_size_MHz": 561, "highest_NQR_line_MHz": 92.0}}}, "structure": {"origin_choice": 2, "cell": {"a": 4.555, "b": 8.791, "c": 8.221}, "sites": [["Sr", "4e", 0.25, 0.4994, 0.237], ["Ga", "2a", 0.25, 0.25, 0.5855], ["Sn", "2b", 0.25, 0.75, 0.5884], ["Bi", "2a", 0.25, 0.25, 0.9175]], "relaxed_in": "r²SCAN+rVV10", "starting_structure": "a calculated one from the Alexandria database"}, "ground_state": {"method": "r²SCAN+rVV10", "program": "dft", "energy_above_hull_meV_per_atom": 67, "magnetic_order": "none"}, "notes_on_the_results": {"notes": ["By Löwdin's projections, Bi's p orbital along the axis of Vzz holds 1.05 electrons, and the two across it 1.35 each on average. These counts move charge from anions to cations, so they compare only between sites with like neighbours, and to about 0.03 electron. In our tests such counts followed large changes of a gradient, but not always those of about 10%.", "At Sr, Ga and Sn, a coarser mesh of k-points may change the gradient by up to a quarter, or by 0.04 × 10²¹ V/m² where it is small.", "The remaining notes are on the crystal's structure and ground state.", "Spin–orbit coupling takes the ground state's density of states at the Fermi level from 0.20 to 0.25 per eV per atom."]}, "run_times": {"this_property": ["r²SCAN+rVV10 single point with electric field gradients, 2 runs (10 atoms, 800 eV cutoff): 67 s (600 k-points) and 99 s (1,274 k-points) on 16 vCPUs (AMD EPYC).", "r²SCAN+rVV10 single point (10 atoms, 270 k-points): 17 s on 16 vCPUs (AMD EPYC).", "Together these used 49 vCPU-minutes."]}}